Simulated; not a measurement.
{"step": "N• + H₂ → N–H + H", "site": "a dangling bond on N, backed by two Ga and one Al", "place": "0.8 Å into the Al₀.₂₅Ga₀.₇₅N from interface 2, the N face, (000-1), of Al₀.₂₅Ga₀.₇₅N under Si₃N₄", "stack": "Si₃N₄ on the polar faces of Al₀.₂₅Ga₀.₇₅N", "series": ["the step X• + H₂ → X–H + H (X is the site's own atom), at the dangling bonds in a stack of Si₃N₄ on the polar faces of Al₀.₂₅Ga₀.₇₅N", "X• + H₂ → X–H + H (X is the site's own atom), at the dangling bond that H164 leaves in a stack of Si₃N₄ on the polar faces of Al₀.₂₅Ga₀.₇₅N, and in stacks of the same bonding, by the channel's share of Al"], "model": "The clean cell has 292 atoms and is 11.5 × 11.5 Å in the plane. It repeats 12 Å of Al₀.₂₅Ga₀.₇₅N and 11 Å of amorphous Si₃N₄, with no vacuum. In the plane the Al₀.₂₅Ga₀.₇₅N has r²SCAN's lattice constant of GaN (a = 3.184 Å). About a quarter of each plane's cations are Al, at random, but its band edges are an ordered alloy's. The film is one small network of about 3.0 g/cm³, which stands in for the glass. 10% of its atoms are H, which its band edges and permittivity leave out. Interface 1 has ten Ga–N and three Al–N bonds to the film. Interface 2 has seven N–Si bonds to the film, with three threefold N atoms left unbonded to it. Both faces' bonding was chosen by counting electrons, to fill every bond and to offset the crystal's polarisation. In r²SCAN the highest filled level, which lies mostly on N in the film, is 0.5 eV over the channel's valence edge. The cell has one twofold N atom, five fourfold N atoms and one fivefold Si atom. The cell has the bonds of a model of Si₃N₄ on the polar faces of GaN. That is one of 48 networks that were annealed by switching bonds under a model of springs, with 21 H atoms on chosen sorts of site. The learned potential PET-MAD relaxed the lowest, and r²SCAN chose among eight for a low energy, a clean gap, a small field in the channel and a usual density. The cell was aged until 47 anneals and pushes with PET-MAD proposed nothing that r²SCAN put 0.01 eV lower. r²SCAN then relaxed its atoms and its period. A real interface has many local structures, and this is only one.", "method": "Plane-wave PAW DFT in our DFT code, with waves that fade out about a cutoff of 510 eV and end at 561, the one k-point (¼, ¼, ¼) and 0.01 eV of Gaussian smearing. A model of springs sketched routes for this step, with its possible partners and the sides from which they meet. A learned potential followed those, and proposed 2 routes. The meta-GGA r²SCAN took a single point at each one's top, and relaxed the ends of each, with all atoms free in a fixed lattice. It ran a climbing-image nudged elastic band of five inner images on 2 of them, and the one with about the lowest top is given, with a preference for the named bonds and for low ends. The screened hybrid HSE06 then relaxed that route's ends and band again. The values in the double range-separated hybrid HISS and the long-range corrected hybrid LC-ωPBE are single points on HSE06's structures. The values in r²SCAN+rVV10 and the GGA RPBE are single points on r²SCAN's structures. The periodic images of each stage's fitted dipole are removed by this study's own model of layered dielectrics. Every functional's start, top and end were solved with a search for lower electronic states. This is one step at one site of one model, and another mechanism can be lower. The energies have no vibrations, tunnelling or temperature.", "known_errors": "Against 10 measured activation energies of H₂'s reaction with dangling bonds and of the H's loss, with zero-point terms, HSE06 was 0.35 eV off on average (16% of their size). That missed our marks, but beat predicting no change between like cases. The others' mean misses were: HISS 0.36 eV (17%), r²SCAN 0.39 eV (18%). At the Si and Ge of a channel, its barriers counted from H₂ in the gas were on average 0.33 eV too low (21%), and its energies to free an H atom 0.48 eV too high (18%). Some of the measured barriers count from H₂ dissolved in the oxide, which could move that first error by 0.1 eV (6%) either way. Those are all in Si, SiGe, SiC or SiO₂, and no other material's, passivant's or step's energy was checked. In 162 cases drawn at random, a wider search from another seed found a top over 0.1 eV lower in r²SCAN for 11, by up to 1.05 eV (65% of its barrier). In 124 cases, VASP's r²SCAN barrier on the same structures differed by 0.01 eV on average (0.9%). A site alone was relaxed once from the clean stack's structure, with no search for lower forms. ", "notes": ["In HSE06 and r²SCAN the H that is given off ends bonded to Si216, and not as a free atom.", "In HSE06 the path passes a well of at least 0.24 eV, so it is more than one step, and only one of its tops was climbed.", "In r²SCAN the path passes a well of at least 0.28 eV, so it is more than one step, and only one of its tops was climbed."], "conventions": "The reaction energy is the end's less the start's. Each is this route's own local minimum, with the reactants or the products side by side, and their lowest form can lie well under it. Atoms keep their numbers in the clean stack, but for added ones and the site's own H, which follow those, and z runs across the layers. Each near atom is given in one periodic image, so a bond may cross the cell's edge. An IAO charge is an atom's charge in our DFT code's intrinsic atomic orbitals.", "bonds_in_HSE06": {"broken": ["H293–H294"], "formed": ["N6–H293", "Si216–H294"]}, "barrier_eV": {"HSE06": 0.35, "HISS": 0.42, "LC-ωPBE": 0.46, "r²SCAN": 0.34, "r²SCAN+rVV10": 0.34, "RPBE": 0.3}, "reverse_barrier_eV": {"HSE06": 0.9, "HISS": 0.89, "LC-ωPBE": 0.85, "r²SCAN": 0.89, "r²SCAN+rVV10": 0.87, "RPBE": 0.91}, "reaction_energy_eV": {"HSE06": -0.55, "HISS": -0.47, "LC-ωPBE": -0.38, "r²SCAN": -0.56, "r²SCAN+rVV10": -0.54, "RPBE": -0.61}, "eV over the neutral dangling bond alone and H₂ in the gas": {"start": {"HSE06": 0.19, "HISS": 0.13, "LC-ωPBE": 0.15, "r²SCAN": 0.12, "r²SCAN+rVV10": 0.0, "RPBE": 0.49}, "top": {"HSE06": 0.54, "HISS": 0.55, "LC-ωPBE": 0.61, "r²SCAN": 0.46, "r²SCAN+rVV10": 0.34, "RPBE": 0.78}, "end": {"HSE06": -0.36, "HISS": -0.34, "LC-ωPBE": -0.23, "r²SCAN": -0.43, "r²SCAN+rVV10": -0.53, "RPBE": -0.12}}, "eV over the neutral passivated site alone and a free H atom": {"start": {"HSE06": 0.54, "HISS": 0.5, "LC-ωPBE": 0.58, "r²SCAN": 0.27, "r²SCAN+rVV10": 0.19, "RPBE": 0.52}, "top": {"HSE06": 0.88, "HISS": 0.92, "LC-ωPBE": 1.04, "r²SCAN": 0.6, "r²SCAN+rVV10": 0.53, "RPBE": 0.82}, "end": {"HSE06": -0.02, "HISS": 0.03, "LC-ωPBE": 0.19, "r²SCAN": -0.29, "r²SCAN+rVV10": -0.34, "RPBE": -0.09}}, "reaction_energy_between_the_separated_parts_eV": {"HSE06": -0.34, "HISS": -0.37, "LC-ωPBE": -0.43, "r²SCAN": -0.14, "r²SCAN+rVV10": -0.19, "RPBE": -0.03}, "agreement_of_the_functionals": {"spread_of_the_barrier": "0.16 eV, or 46% of HSE06's barrier", "all_give_the_reaction_energy_one_sign": true}, "paths": {"HSE06": {"distance_along_it_angstrom": [0.0, 0.99, 1.98, 2.76, 3.86, 4.8, 5.82], "uncorrected_energy_eV": [0.0, 0.15, 0.35, -0.34, -0.1, -0.46, -0.56], "lengths_angstrom": {"N6–H293": [3.03, 2.28, 1.65, 1.02, 1.05, 1.02, 1.02], "Si216–H294": [4.16, 3.83, 3.23, 3.25, 2.54, 1.64, 1.5], "H293–H294": [0.75, 0.74, 0.78, 1.74, 1.39, 1.86, 2.1]}}, "r²SCAN": {"distance_along_it_angstrom": [0.0, 0.91, 1.87, 2.72, 3.83, 4.93, 5.92], "uncorrected_energy_eV": [0.0, 0.16, 0.34, -0.29, -0.01, -0.36, -0.56], "lengths_angstrom": {"N6–H293": [3.03, 2.35, 1.67, 1.03, 1.06, 1.02, 1.02], "Si216–H294": [4.16, 3.75, 3.29, 3.31, 2.69, 1.65, 1.51], "H293–H294": [0.75, 0.74, 0.78, 1.81, 1.34, 1.79, 2.06]}}}, "hydrogen's_vibrations_in_r²SCAN": {"moving_atoms_with_all_others_held": ["H293", "H294"], "harmonic_modes_per_cm": {"start": [297, 339, 438, 509, 562, 4333], "top": ["328i", 300, 511, 710, 779, 3434], "end": [778, 917, 956, 1134, 1962, 3271], "H₂ in the gas": [4437]}, "zero_point_energy_to_add_eV": {"barrier": {"H": -0.046, "D": -0.033}, "top_over_H₂_in_the_gas": {"H": 0.08, "D": 0.06}, "reverse_barrier": {"H": -0.204, "D": -0.144}, "reaction_energy": {"H": 0.157, "D": 0.111}}}, "rates": {"about": "Estimates as (kT/h) exp(−barrier/kT), with any zero-point term above, and with no entropy or tunnelling. They are for atoms that already lie as at that end, so the supply of a reactant isn't in them. A barrier under 0.15 eV has none, nor has a path with no top between its ends, or an end that is held or that lies over a dip. The isotope ratio is from the harmonic partition functions of the modes above. An error of 0.1 eV is a factor of 18 at 125 °C, and of 6 at 400 °C.", "forward at 125 °C": {"log10_per_second": {"HSE06": 9.1, "HISS": 8.2, "LC-ωPBE": 7.7, "r²SCAN": 9.2, "r²SCAN+rVV10": 9.2, "RPBE": 9.7}, "spread_in_decades": 2.0, "rate_over_that_with_D_for_every_moving_H": 2.0}, "forward at 400 °C": {"log10_per_second": {"HSE06": 10.9, "HISS": 10.3, "LC-ωPBE": 10.0, "r²SCAN": 10.9, "r²SCAN+rVV10": 10.9, "RPBE": 11.2}, "spread_in_decades": 1.2, "rate_over_that_with_D_for_every_moving_H": 1.8}, "reverse at 125 °C": {"log10_per_second": {"HSE06": 4.1, "HISS": 4.2, "LC-ωPBE": 4.7, "r²SCAN": 4.2, "r²SCAN+rVV10": 4.5, "RPBE": 4.0}, "spread_in_decades": 0.7, "rate_over_that_with_D_for_every_moving_H": 4.3}, "reverse at 400 °C": {"log10_per_second": {"HSE06": 7.9, "HISS": 8.0, "LC-ωPBE": 8.3, "r²SCAN": 8.0, "r²SCAN+rVV10": 8.2, "RPBE": 7.9}, "spread_in_decades": 0.4, "rate_over_that_with_D_for_every_moving_H": 2.2}}, "electrons_in_HSE06": {"gap of Al₀.₂₅Ga₀.₇₅N, eV": 3.72, "start": {"iao_charges": {"H293": -0.01, "H294": 0.01, "N6": -0.64}, "hirshfeld_spins": {"N6": 0.74}, "localised orbitals over the valence edge of Al₀.₂₅Ga₀.₇₅N": [{"eV": 2.15, "spin": "down", "filling": 0.0, "largest_shares": {"N6": 0.68}}]}, "top": {"iao_charges": {"H293": 0.01, "H294": 0.06, "N6": -0.71}, "hirshfeld_spins": {"N6": 0.6, "H294": 0.12}, "localised orbitals over the valence edge of Al₀.₂₅Ga₀.₇₅N": [{"eV": 2.42, "spin": "down", "filling": 0.0, "largest_shares": {"N6": 0.51, "H294": 0.14, "H293": 0.08}}]}, "end": {"iao_charges": {"H293": 0.31, "H294": -0.2, "N6": -0.88}, "hirshfeld_spins": {"N171": 0.56, "N260": 0.12}, "localised orbitals over the valence edge of Al₀.₂₅Ga₀.₇₅N": [{"eV": 1.97, "spin": "down", "filling": 0.0, "largest_shares": {"N171": 0.48, "N260": 0.11}}]}}, "ends_in_HSE06": {"start": [{"atom": "H293", "bonds_angstrom": {"H294": 0.747}}, {"atom": "H294", "bonds_angstrom": {"H293": 0.747}}, {"atom": "N6", "bonds_angstrom": {"Al22": 1.888, "Ga24": 1.919, "Ga21": 1.925}, "bond_angles_degrees": [110.1, 116.8, 122.3]}], "end": [{"atom": "H293", "bonds_angstrom": {"N6": 1.022}}, {"atom": "H294", "bonds_angstrom": {"Si216": 1.502}}, {"atom": "N6", "bonds_angstrom": {"H293": 1.022, "Al22": 1.908, "Ga24": 1.938, "Ga21": 1.951}, "bond_angles_degrees": [106.2, 106.4, 106.9, 109.1, 111.6, 116.2]}]}, "near_atoms_in_HSE06_angstrom": {"start": {"H294": [0.82, -0.93, 0.04], "H293": [0.86, -0.25, -0.25], "N175": [-1.74, -0.52, -1.3], "N6": [-0.6, 0.81, 2.19], "N256": [0.73, 2.03, -1.17], "H176": [-2.27, 0.34, -1.34], "H163": [2.57, 0.0, 1.04], "Ga21": [-0.92, -1.06, 2.49], "N5": [0.4, -2.3, 2.09], "Ga24": [1.22, 1.25, 2.63], "Si216": [-0.7, 2.19, -2.25], "N288": [0.14, -2.02, -2.56], "N11": [2.55, -0.05, 2.06], "N3": [-2.67, -1.45, 1.64], "H168": [3.08, -1.74, -0.27], "N271": [2.48, 0.06, -2.56], "N265": [-0.31, 0.97, -3.49], "Al23": [2.06, -1.82, 2.59], "Al22": [-1.9, 2.13, 2.56], "N171": [-2.44, 2.01, -2.24], "N12": [1.6, 2.98, 1.89], "H162": [-3.67, 1.59, 0.92], "H172": [-2.8, 2.82, -1.72], "N15": [-3.63, 1.6, 1.95], "N1": [-1.52, 3.81, 2.07], "N292": [-0.72, 3.92, -2.31], "N36": [-0.97, -0.98, 4.5], "N39": [1.21, 1.24, 4.56], "Al51": [-0.57, 0.77, 5.11], "N37": [-1.85, 2.0, 4.47]}, "top, those over 0.1 Å from the start": {"H294": [0.0, 0.0, 0.0], "H293": [-0.14, 0.37, 0.67]}, "end, those over 0.1 Å from the start": {"H294": [-1.4, 1.8, -0.69], "H293": [-0.51, 0.84, 0.95], "N6": [-0.56, 0.82, 1.97], "N256": [0.91, 2.07, -1.12], "Si216": [-0.69, 2.13, -1.97], "N265": [-0.3, 0.97, -3.36], "N171": [-2.57, 2.12, -2.55], "H172": [-2.95, 2.69, -1.79]}}, "other_routes_in_r²SCAN": ["Its top lies 0.08 eV over the given one's."], "run_times": ["r²SCAN relaxation in our DFT code (292 atoms): 58 s on 16 vCPUs (AMD EPYC).", "r²SCAN single point with a search for lower states in our DFT code, 5 runs (291 to 293 atoms): 137 to 388 s each on 16 vCPUs (AMD EPYC, Intel Xeon).", "sketches of the reaction's routes from a model of springs: 4 s on 2 vCPUs (AMD EPYC).", "searches for saddles and their ends with a learned potential, and not DFT (293 atoms): 100 s on one shared H100.", "r²SCAN single point in our DFT code, 2 runs (293 atoms): 81 to 96 s each on 16 vCPUs (AMD EPYC).", "r²SCAN relaxation of a reaction's end in our DFT code, 5 runs (291 to 293 atoms): 152 to 617 s each on 16 vCPUs (AMD EPYC, Intel Xeon).", "r²SCAN elastic band in our DFT code, 2 runs (293 atoms): 2,497 to 2,868 s each on 32 vCPUs (Intel Xeon).", "HSE06 relaxation in our DFT code (292 atoms): 342 s on 16 vCPUs (AMD EPYC).", "HSE06 single point with a search for lower states in our DFT code, 5 runs (291 to 293 atoms): 37 to 47 s each on one H200.", "HSE06 relaxation of a reaction's end in our DFT code, 3 runs (291 to 293 atoms): 23 to 31 s each on one H200.", "HSE06 elastic band in our DFT code (293 atoms): 257 s on one H200.", "HISS single point with a search for lower states in our DFT code, 5 runs (291 to 293 atoms): 51 to 62 s each on one H200.", "RPBE single point with a search for lower states in our DFT code, 5 runs (291 to 293 atoms): 109 to 210 s each on 16 vCPUs (AMD EPYC, Intel Xeon).", "r²SCAN+rVV10 single point with a search for lower states in our DFT code, 5 runs (291 to 293 atoms): 178 to 383 s each on 16 vCPUs (AMD EPYC, Intel Xeon).", "LC-ωPBE single point with a search for lower states in our DFT code, 5 runs (291 to 293 atoms): 67 to 85 s each on one H200.", "r²SCAN displacements of hydrogen in our DFT code, 3 runs (293 atoms): 666 to 1,832 s each on 16 vCPUs (AMD EPYC, Intel Xeon)."]}